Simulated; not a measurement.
{"property": "formation energy and charge levels of a defect in a 2D semiconductor or insulator", "host": "monolayer WTe₂ (2H)", "formula": "WTe2", "defect": "Bi on a site of Te", "symbol": "Bi_Te", "series": ["Atoms on a site of Te, in monolayer WTe₂, with what is put in changing", "Monolayers with Bi on the site of an anion, with the host changing"], "method": "Plane-wave PAW DFT in our DFT code, on a free-standing monolayer that repeats only in its plane, with no symmetry and no vibrations. r²SCAN+rVV10 made 65 rough relaxations in a cell of 36 sites at one k-point, from different sites, remade bonds, random moves and net spins, and from the lowest neutral shapes among 120 relaxations in a learned potential. The search had no starts from the learned potential PET-MAD. In 3,051 other cases its starts gave a neutral form over 0.1 eV (4% of a typical gap) below the other first starts' in 1.0%, and such a form of another defect in 2.4%. That test covered only neutral states. r²SCAN+rVV10 relaxed the lowest few at each charge in the main cell of 108 sites at Γ, and HSE06, which has no dispersion here, relaxed the lowest few of those, and each charge's shape at the next. r²SCAN+rVV10 also tried HSE06's lowest. rev-vdW-DF2 relaxed only r²SCAN+rVV10's lowest, or failing that HSE06's. Each of these three functionals has its own lattice, which is held. Forces were brought under 0.025 eV/Å. The charges from −2 to +2 were tried. The screened hybrid is a single point on HSE06's structure. It is r²SCAN with a share of exact exchange that follows the sheet's calculated screening, from 5% at short range to 100% at long range. Spin–orbit coupling is only in the values that name it, which are single points with any moment along the normal. Each listed charge's lowest state in the main cell was tested by our DFT code's search for lower electronic states. A charged cell is corrected to a lone defect by our own form of the dielectric-slab correction (after Komsa and others, Phys. Rev. X 4, 031044), with r²SCAN+rVV10's static polarisabilities and the far atoms' potentials.", "lab_check_and_known_error": "This kind missed its lab check for levels, sites and ionisation energies, and passed it for the type of doping. The levels were measured by tunnelling in Mo and W dichalcogenides on substrates, while these sheets are free, and are themselves uncertain by 0.1 to 0.35 eV. With spin–orbit shifts added, HSE06's one-electron levels missed 21 measured depths by 0.30 eV on average (14% of the gap, against a mark of 10%), mostly by being shallower, and ordered 87% of clearly different pairs rightly. Its charge transition levels missed 12 by 0.29 eV (15%), the screened hybrid's by 0.27 (14%), and both ordered only 55% rightly. HSE06 had the measured type of doping in 24 of 26 cases, and the site, shape or spin in 10 of 14, some of them measured on thicker crystals, and two hosts' ionisation energies missed by 3% on average. Before doubtful measurements were set aside those were 25 of 29, 10 of 15 and, for three hosts, 6%. No formation energy was checked against a measurement. In r²SCAN+rVV10, and mostly in Mo and W dichalcogenides, a cell about twice as large moved formation energies and levels by 0.02 eV on average (under 1% of the mean energy or gap), though a shallow carrier's can move by 0.2. In that functional VASP repeated 49 formation energies to 0.02 eV on average (0.7% of their mean size), and 99 levels to under 0.01 eV (0.3% of the gap). In 59 cases from across this kind, a search with three times the starts found an HSE06 state that was over 0.1 eV lower (4% of a typical gap) at 10 of 195 charges, by up to 0.85 eV, though at none in a Mo or W dichalcogenide.", "definitions": "A defect counts as named while its guests stay near their sites and no other atom leaves its own by most of a bond. Other defects of the same atoms, such as swaps, weren't searched in full. Charge transition levels are thermodynamic, between the lowest shapes and spins found at each charge, and include the weakly screened energy of charging a sheet in vacuum. Of the band gaps, only the screened hybrid's and G₀W₀'s have that energy too, so a level just beyond another method's edge (a negative depth) can be inside a free sheet's gap. The screened hybrid's depths can be a few tenths of an eV too large, as its gap is mostly wider than G₀W₀'s and lacks spin–orbit coupling. A substrate or a dielectric would narrow the gap, and make donors and acceptors shallower. A carrier spreads over the cell if its mean weight on the outer half of the atoms is over 60% of that on all. A charge that is only such a carrier isn't counted, and a method that doesn't hold a charge has no value for its levels. A defect that is positive at mid-gap acts as a donor, and one that is negative as an acceptor, while a neutral one may still be a deep trap. There two charges are given where a level lies within 0.1 eV, and a neutral defect's spread carrier counts as given up. The screening length is 2π times the in-plane polarisability. One-electron levels are Kohn–Sham eigenvalues above that method's valence band, aligned by the far atoms with no charge correction. They're among the ten bands on either side of the last filled one, less those that spread over the cell. Without spin or spin–orbit coupling each holds two electrons. HSE06's solid reservoirs have r²SCAN+rVV10's cells, which are scaled to its own minimum unless they hold layers, chains or molecules. In a limit that is rich in one of the host's elements, the monolayer sets the other's, and no further compound is considered. A method in which the monolayer is unstable against its elements has no such limits. Heights count from the bent sheet, and nearest atoms are in Å from the defect's middle, with z along the normal. Moments are Hirshfeld's. A small v is a vacancy.", "notes": ["This semiconducting 2H form of WTe₂ is metastable. In r²SCAN+rVV10 the 1T′ monolayer is 0.12 eV lower for each formula unit.", "Bi_Te(+1) has another spin within 0.05 eV in HSE06, so its spin is undecided.", "At the charge +2, r²SCAN+rVV10 didn't hold a further hole at the defect.", "At the charge -2, r²SCAN+rVV10 didn't hold a further electron at the defect.", "In the screened hybrid the charge +1 is stable over less than 0.15 eV, which is within the method's error."], "host_values": {"lattice_constants_Å": {"HSE06": [3.52], "r²SCAN+rVV10": [3.538], "rev-vdW-DF2": [3.541]}, "bonds_in_HSE06_Å": {"W–Te": [2.71]}, "band_gap_eV": {"HSE06": 1.53, "screened hybrid": 1.9, "r²SCAN+rVV10": 1.18, "rev-vdW-DF2": 1.1, "r²SCAN+rVV10 with spin–orbit coupling": 0.86, "G₀W₀ from r²SCAN, on HSE06's structure": 1.71}, "valence_band_from_the_vacuum_eV": {"HSE06": -5.0, "screened hybrid": -5.2, "r²SCAN+rVV10": -4.88, "rev-vdW-DF2": -4.9, "r²SCAN+rVV10 with spin–orbit coupling": -4.59}, "static_screening_length_in_r²SCAN+rVV10_Å": 61.4, "carriers_trapped_by_the_perfect_sheet": {"about": "In the same cells and methods, the sheet with no defect was searched for a pair of holes or of electrons that traps itself, from joined atoms and broken bonds, and in HSE06 for a single carrier, from a few distortions. A positive depth means that they are lower trapped than in the band, and a negative one that the state is metastable. No barrier to trapping was calculated, and none of this was checked against a measurement.", "states": [{"carriers": "an electron", "structure_in_HSE06": "No bond is made or broken. The largest moment is 0.49 μB, on W.", "transition": "(0/-1)", "below_the_conduction_band_eV": {"HSE06": -0.28, "screened hybrid": -0.08}}]}, "formation_energy_eV_per_formula_unit": {"HSE06": -0.39, "r²SCAN+rVV10": 0.01, "rev-vdW-DF2": 0.06}}, "formation_energy_when_neutral_eV": {"from solid Bi (R-3m) and solid Te (P3_121)": {"HSE06": 1.76, "r²SCAN+rVV10": 1.66, "rev-vdW-DF2": 1.56}, "on the two limits": "They are lower bounds, since a guest's own compounds with the host's elements may form first, which can raise them by several eV.", "W-rich, with Bi from solid Bi (R-3m)": {"HSE06": 1.56}, "Te-rich, with Bi from solid Bi (R-3m)": {"HSE06": 1.76}}, "charge_with_the_Fermi_level_at_mid_gap": {"HSE06": "-1", "screened hybrid": "-1", "r²SCAN+rVV10": "-1", "rev-vdW-DF2": "-1"}, "charges_stable_within_the_gap": {"HSE06": [0, -1], "screened hybrid": [1, 0, -1]}, "charge_transition_levels": [{"transition": "(+1/0)", "from_the_vacuum_eV": {"HSE06": -5.08, "screened hybrid": -5.06, "r²SCAN+rVV10": -5.06, "rev-vdW-DF2": -5.07}, "above_the_valence_band_eV": {"HSE06": -0.09, "screened hybrid": 0.14, "r²SCAN+rVV10": -0.18, "rev-vdW-DF2": -0.17}, "below_the_conduction_band_eV": {"HSE06": 1.61, "screened hybrid": 1.76, "r²SCAN+rVV10": 1.36, "rev-vdW-DF2": 1.27}}, {"transition": "(0/-1)", "caution": "Some of these results are doubtful; see the notes after them.", "from_the_vacuum_eV": {"HSE06": -4.47, "screened hybrid": -4.45, "r²SCAN+rVV10": -4.46, "rev-vdW-DF2": -4.5, "r²SCAN+rVV10 with spin–orbit coupling": -4.28}, "above_the_valence_band_eV": {"HSE06": 0.52, "screened hybrid": 0.75, "r²SCAN+rVV10": 0.41, "rev-vdW-DF2": 0.4, "r²SCAN+rVV10 with spin–orbit coupling": 0.31}, "below_the_conduction_band_eV": {"HSE06": 1.0, "screened hybrid": 1.15, "r²SCAN+rVV10": 0.76, "rev-vdW-DF2": 0.7, "r²SCAN+rVV10 with spin–orbit coupling": 0.54}, "notes_on_the_results": {"caution": ["In r²SCAN+rVV10 with spin–orbit coupling a carrier spreads over the cell, unlike in HSE06."]}}], "agreement_of_the_methods": "HSE06, r²SCAN+rVV10 and rev-vdW-DF2 agree on the sign of the formation energy from the elements, and span 0.20 eV, or 11% of the largest. HSE06, screened hybrid, r²SCAN+rVV10 and rev-vdW-DF2 agree on its charge at mid-gap. From the vacuum, the 4 functionals' (+1/0) levels span 0.02 eV, or 1% of HSE06's gap. From the vacuum, the 4 functionals' (0/-1) levels span 0.05 eV, or 3% of HSE06's gap.", "states": [{"charge": 1, "method": "HSE06", "net_spin_μB": 0, "structure": "One Bi lies 0.30 Å outwards from a site of Te, with 3 W at 2.87 Å.", "Bader_charges_e": ["Bi +0.12"], "one_electron_levels_in_the_gap_eV": {"HSE06": ["0.38: empty, 55% on W, 33% on Te, 11% on Bi"]}, "charge_correction_eV": 0.65, "nearest_atoms": ["Bi 0.00 0.00 2.08", "W -0.15 -1.92 -0.04", "W 1.69 0.97 -0.01", "W -1.74 0.83 -0.04", "Te -1.73 2.98 1.72", "Te 1.72 -2.99 1.72", "Te -1.78 -3.03 1.81", "Te -3.51 -0.03 1.81", "Te 1.78 3.03 1.79", "Te 3.51 0.02 1.79", "Te 0.00 0.00 -1.90"], "next_states_found": [{"higher_by_eV": {"HSE06": 0.04}, "net_spin_μB": 2, "structure": "One Bi lies 0.32 Å outwards from a site of Te, with 3 W at 2.87 Å."}]}, {"charge": 0, "method": "HSE06", "net_spin_μB": 1, "structure": "One Bi lies 0.25 Å outwards from a site of Te, with 3 W at 2.86 Å.", "largest_moments_μB": ["W 0.21", "W 0.21", "Bi 0.12", "W 0.07", "W -0.07", "W 0.06"], "Bader_charges_e": ["Bi +0.04"], "one_electron_levels_in_the_gap_eV": {"HSE06": ["0.46: down, empty, 56% on W, 31% on Te, 13% on Bi"], "r²SCAN+rVV10 with spin–orbit coupling": []}, "nearest_atoms": ["Bi 0.00 0.00 2.04", "W -0.08 -1.98 -0.03", "W 1.72 0.99 0.00", "W -1.76 0.92 -0.03", "Te -1.75 3.00 1.75", "Te 1.73 -3.01 1.75", "Te -3.51 -0.02 1.80", "Te -1.77 -3.04 1.80", "Te 1.76 3.03 1.79", "Te 3.51 0.01 1.79", "Te 0.00 0.00 -1.84"]}, {"charge": -1, "method": "HSE06", "net_spin_μB": 0, "structure": "One Bi lies 0.19 Å outwards from a site of Te, with 3 W at 2.85 Å.", "Bader_charges_e": ["Bi -0.05"], "one_electron_levels_in_the_gap_eV": {"HSE06": [], "r²SCAN+rVV10 with spin–orbit coupling": []}, "charge_correction_eV": 0.67, "nearest_atoms": ["Bi 0.00 0.00 1.98", "W 0.00 -2.03 -0.01", "W -1.76 1.01 -0.01", "W 1.76 1.01 -0.01", "Te -1.75 3.04 1.79", "Te 1.75 3.04 1.79", "Te -1.75 -3.03 1.79", "Te 1.76 -3.04 1.79", "Te 3.51 0.00 1.79", "Te -3.51 0.00 1.79", "Te 0.00 0.00 -1.79"]}], "lowest_neutral_shapes_of_the_search": [{"method": "r²SCAN+rVV10, roughly, in the small cell", "above_the_lowest_eV": 0.0, "net_spin_μB": 1, "structure": "One Bi lies 0.29 Å outwards from a site of Te, with 3 W at 2.87 Å."}, {"method": "r²SCAN+rVV10, roughly, in the small cell", "above_the_lowest_eV": 0.44, "net_spin_μB": 1, "structure": "One Bi lies 0.17 Å inwards from a site of Te, with 3 W at 2.84 Å and 1 Te at 3.13 Å."}, {"method": "r²SCAN+rVV10, roughly, in the small cell", "above_the_lowest_eV": 1.67, "net_spin_μB": 1, "structure": "One W lies in the sheet's middle plane, in a hollow, with 2 W at 2.63 Å and 6 Te at 2.69 (×4) and 2.90 (×2) Å. One Bi lies 0.21 Å inwards and 0.07 Å sideways from a site of Te, with 2 W at 2.84 Å and 1 Te at 2.90 Å. A site of W is empty, and around it Te–Te is 3.54 (×2), 3.60 (×2), 3.80 and 3.85 Å, against 3.54 and 3.60 Å in the perfect sheet. Those two sites are 2.72 Å apart. Of the host's atoms, these have drawn together: W–W from 3.54 to 3.16 Å (×2)."}, {"method": "r²SCAN+rVV10, roughly, in the small cell", "above_the_lowest_eV": 2.21, "net_spin_μB": 1, "structure": "One W lies 0.22 Å along the normal and 1.35 Å sideways from a site of W, with 3 W at 2.59, 2.82 and 3.46 Å, 6 Te at 2.65, 2.74, 2.77, 3.05, 3.10 and 3.14 Å and 1 Bi at 2.81 Å. From it, that site's other neighbours are 1 Te at 4.32 Å. One Bi lies 0.29 Å outwards and 0.23 Å sideways from a site of Te, with 3 W at 2.81, 2.83 and 3.19 Å and 1 Te at 3.34 Å. Those two sites are 2.72 Å apart. Of the host's atoms, these have drawn together: W–W from 3.54 to 3.16 Å."}], "run_times": ["r²SCAN+rVV10 single point in our DFT code (36 atoms): 15 s on 4 vCPUs (AMD EPYC).", "r²SCAN+rVV10 rough relaxations of the search, up to eight in turn, in our DFT code, 16 runs (36 atoms): 45 to 2,546 s each on 4 vCPUs (AMD EPYC 9755).", "relaxations with a learned potential, and not DFT (36 atoms): 6 s on one shared H100.", "r²SCAN+rVV10 single point in our DFT code, 5 runs (108 atoms): 45 to 221 s each on 16 vCPUs (AMD EPYC, AMD EPYC 9755).", "r²SCAN+rVV10 relaxation in our DFT code, 8 runs (108 atoms): 158 to 851 s each on 16 vCPUs (AMD EPYC 9755).", "HSE06 single point in our DFT code (108 atoms): 13 s on one H100.", "HSE06 relaxation in our DFT code, 7 runs (108 atoms): 13 to 25 s each on one H100.", "HSE06 search for a lower electronic state in our DFT code, 3 runs (108 atoms): 47 to 64 s each on one H100.", "r²SCAN+rVV10 search for a lower electronic state in our DFT code, 3 runs (108 atoms): 754 to 1,025 s each on 16 vCPUs (AMD EPYC 9755).", "screened hybrid single point in our DFT code (108 atoms): 33 s on one H200.", "screened hybrid single point with a search for a lower electronic state in our DFT code, 3 runs (108 atoms): 49 to 143 s each on one H100.", "rev-vdW-DF2 single point in our DFT code (108 atoms): 26 s on 16 vCPUs (AMD EPYC).", "rev-vdW-DF2 relaxation with a search for a lower electronic state in our DFT code, 3 runs (108 atoms): 121 to 399 s each on 16 vCPUs (AMD EPYC 9755).", "r²SCAN+rVV10 spin–orbit single point in our DFT code (108 atoms): 17 s on one H200.", "r²SCAN+rVV10 spin–orbit single point with a search for a lower electronic state in our DFT code, 3 runs (108 atoms): 22 to 50 s each on one H100."]}